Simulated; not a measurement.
{"formula": "BaPdCuGe2", "space_group": "I-4m2", "property": "Bader charges", "method": {"name": "r²SCAN, with Bader's analysis of the density", "program": "our DFT code", "known_error": "In our tests on over 100 crystals, our DFT code's and VASP's mean charges of an element differed by 0.01 e in the median, and by about 0.3 e at most, in perchlorates, where our DFT code's match a calculation with all the electrons."}, "notes": ["A Bader charge is not an oxidation state: in a salt it's usually smaller, and in an alloy it also counts how the atoms share the space.", "Our own script averages the atoms' charges, and gives any maximum of the density on a bond between two like atoms of a non-metal or metalloid to those atoms.", "Electrons between the atoms, as in an electride, count as an atom's unless the density has a maximum there."], "structure": {"cell": {"a": 4.404, "c": 10.98}, "sites": [["Ba", "2a", 0, 0, 0], ["Pd", "2c", 0, 0.5, 0.25], ["Cu", "2d", 0, 0.5, 0.75], ["Ge", "4e", 0, 0, 0.3576]], "relaxed_in": "r²SCAN", "starting_structure": "a calculated one from the Alexandria database"}, "values": {"mean_charges_e": {"Ba": 1.29, "Pd": -0.61, "Cu": -0.1, "Ge": -0.29}, "mean_basin_volumes_Å3": {"Ba": 25.6, "Pd": 21.0, "Cu": 15.9, "Ge": 22.0}}, "ground_state": {"method": "r²SCAN", "program": "our DFT code", "energy_above_hull_meV_per_atom": 51, "magnetic_order": "none"}, "run_times": {"this_property": ["Our DFT code, r²SCAN single point with Bader charges (5 atoms, 864 k-points): 24 s on 4 vCPUs (AMD EPYC)."]}}